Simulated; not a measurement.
{"formula": "CaC12", "space_group": "P6/mmm", "property": "orbital make-up of the electronic states", "method": {"name": "r²SCAN+rVV10, with Löwdin's projections of the states", "program": "our DFT code", "known_error": "In our tests on 61 crystals, our DFT code and VASP agreed within 0.05 eV on a centre and 1 point on a share nine times in ten, but another choice of orbitals often changes a share by 10 to 60% of itself, and typically moves a centre by 0.1 eV, or by 0.3 for an early metal's d and 0.7 for a metal's p."}, "notes": ["Our DFT code projects the states on free atoms' orbitals, made orthogonal by Löwdin's method, and our own script averages over energy, so counts and shares are approximate.", "A shell's centre is the mean energy of the middle 80% of its filled states, over all its element's atoms, and its marks are the means around their 10% and 90% points. Its count includes its share of the bonds, so a formally empty shell has one too.", "Energies are from the Fermi level, and states are counted down to −17 eV. A shell may have gaps between its marks, so its centre is a mean and needn't be a level. Weight in a distant band can pull a mark far out, and the centre too.", "Densities of states are of both spins, and are converged to about 5%, except beside narrow peaks and in dips. Those at the Fermi level are averaged over about 0.1 eV, so beside a steep edge they take in its tail.", "The rest of the states lies in shells that aren't named, such as most elements' outer s, or in no orbital, as between the atoms. Most metals' empty p shells aren't projected on, so their neighbours' counts and shares take in part of that weight.", "The empty d shell of Ca is projected on for the shares, and not for the counts.", "The d shell of Ca is wide enough to take in part of the neighbours' states, so its weight at the Fermi level can be too high."], "values": {"filled_shells": {"C 2p": {"electrons_per_atom": 2.9, "centre_eV": -7.82, "lower_mark_eV": -13.5, "upper_mark_eV": -3.4}}, "states_at_the_fermi_level_per_eV_per_atom": 0.19, "mean_states_per_eV_per_atom_in_ranges_from_the_fermi_level": {"−1.5 to 0 eV": 0.1, "−0.3 to 0 eV": 0.18, "0 to 0.3 eV": 0.19, "0 to 1.5 eV": 0.2}, "shares_at_the_fermi_level_percent": {"C 2p": 60, "Ca 3d": 25, "the rest": 15}, "states_at_the_fermi_level_per_eV_per_atom_of_its_element": {"Ca 3d": 0.6, "C 2p": 0.12}}, "structure": {"cell": {"a": 4.287, "c": 7.743}, "sites": [["Ca", "1a", 0, 0, 0], ["C", "12n", 0.3331, 0, 0.293]], "relaxed_in": "r²SCAN+rVV10", "starting_structure": "a calculated one, made by putting other elements into a structure from the Materials Project or the Crystallography Open Database and relaxing it with the learned potential PET-OMat"}, "ground_state": {"method": "r²SCAN+rVV10", "program": "our DFT code", "energy_above_hull_meV_per_atom": 28, "magnetic_order": "none"}, "notes_on_the_results": {"notes": ["Within 1.5 eV of the Fermi level the density of states, per eV and atom and averaged over about 0.1 eV, is highest (0.21) at +1.00 eV. Within 1.5 eV of the Fermi level it is lowest (0.004) at the lower end of that range."]}, "run_times": {"this_property": ["Our DFT code, r²SCAN+rVV10 single point with density of states, 2 runs (13 atoms, 500 k-points, 2,916-point k-mesh for the density of states): 10 s each on 16 vCPUs (AMD EPYC).", "Of these, the runs added for the analysis of the shells (methods run: r²SCAN+rVV10) used 2.7 vCPU-minutes.", "Of these, the runs added for the analysis of the Fermi level (methods run: r²SCAN+rVV10) used 2.7 vCPU-minutes.", "A calculation may also rest on runs that weren't added for it."]}}